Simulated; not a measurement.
{"formula": "Sr2Cu2ZnO2Se2", "space_group": "I4/mmm", "property": "phonon spectrum", "method": {"name": "harmonic phonons by finite displacements in r²SCAN", "program": "The DFT code for the forces and phonopy 4.13 for the interpolation, with our own scripts for the force constants and sums", "known_error": "In our tests of r²SCAN on insulators without moments, the highest optical frequency at Γ, without any longitudinal shift, was typically 1.3% from the measured one (91 crystals) and the entropy at 298 K 1.2% (62), with nine in ten within about 6 and 4%, but one soft polar mode was 30% too low."}, "notes": ["The force constants are from frozen waves at 10 distinct wavevectors, on a superlattice that is at least 11 Å across.", "The LO–TO splitting is from Born charges and ε∞ found by perturbation theory with r²SCAN.", "The optical frequencies at Γ are without the shift of the longitudinal modes.", "The sums over the modes are given whether or not the crystal survives to each temperature, and leave out anharmonicity and thermal expansion.", "An instability between the calculated wavevectors could be missed, as could a weak one to a uniform strain.", "The Debye temperature is that of a Debye spectrum with the same mean frequency, and can lie far from the usual one, which rests on the sound waves.", "The dispersion's lines are in the reciprocal axes of the conventional cell, and run from Γ up to the wave that doubles the primitive cell. At ζ = 0 the longitudinal modes have their shift for that direction.", "Wavevectors q are in the reciprocal axes of the conventional cell.", "The remaining notes are on the crystal's structure and ground state.", "r²SCAN binds monovalent Cu in oxides too weakly against divalent Cu and the metal, by about 0.1 eV for each Cu atom in our test against measurement. So it makes Cu₂O unstable against CuO and Cu, though the real one is stable.", "r²SCAN puts Cu's and Ag's filled d levels too high, so such a compound's gap is typically 0.6 to 1.1 eV too narrow, and can close."], "structure": {"cell": {"a": 4.051, "c": 18.444}, "sites": [["Sr", "4e", 0, 0, 0.4121], ["Cu", "4d", 0, 0.5, 0.25], ["Zn", "2a", 0, 0, 0], ["O", "4c", 0, 0.5, 0], ["Se", "4e", 0, 0, 0.1699]], "relaxed_in": "r²SCAN", "starting_structure": "a calculated one from the Alexandria database"}, "values": {"has_imaginary_modes": false, "highest_frequency_cm-1": 587, "optical_frequencies_at_gamma_cm-1": [38, 38, 70, 70, 75, 99, 107, 107, 125, 127, 127, 136, 165, 165, 165, 167, 167, 183, 204, 285, 285, 334, 502, 502], "highest_longitudinal_frequency_at_gamma_cm-1": 517, "frequencies_at_zone_boundary_cm-1": {"q = (0, 0, 1)": [23, 23, 44, 44, 65, 65, 66, 67, 98, 102, 102, 117, 133, 133, 159, 159, 159, 171, 171, 180, 185, 202, 285, 285, 418, 502, 502], "q = (1/2, 1/2, 0)": [27, 58, 58, 74, 74, 85, 85, 109, 112, 124, 125, 129, 130, 161, 167, 168, 169, 172, 177, 177, 190, 237, 238, 259, 260, 449, 587], "q = (1/2, 0, 1/2)": [47, 47, 58, 67, 74, 82, 85, 95, 109, 115, 142, 144, 147, 153, 153, 159, 162, 164, 181, 182, 243, 247, 269, 329, 390, 489, 510]}, "dispersion_cm-1": {"(ζ, 0, 0)": {"ζ = 0": [0, 0, 0, 38, 38, 70, 70, 75, 99, 107, 107, 125, 127, 136, 141, 165, 165, 165, 167, 179, 183, 204, 285, 334, 348, 502, 517], "ζ = 1/2": [47, 47, 57, 70, 72, 82, 85, 95, 109, 115, 142, 144, 148, 150, 156, 158, 162, 164, 181, 183, 243, 247, 269, 329, 390, 489, 510], "ζ = 1": [23, 23, 44, 44, 65, 65, 66, 67, 98, 102, 102, 117, 133, 133, 159, 159, 159, 171, 171, 180, 185, 202, 285, 285, 418, 502, 502]}, "(ζ, ζ, 0)": {"ζ = 0": [0, 0, 0, 38, 38, 70, 70, 75, 99, 107, 107, 125, 127, 136, 141, 165, 165, 165, 167, 179, 183, 204, 285, 334, 348, 502, 517], "ζ = 1/4": [48, 59, 63, 64, 70, 71, 87, 89, 108, 119, 137, 139, 148, 153, 156, 162, 171, 172, 173, 201, 216, 217, 254, 291, 398, 413, 566], "ζ = 1/2": [27, 58, 58, 74, 74, 85, 85, 109, 112, 124, 125, 129, 130, 161, 167, 168, 169, 172, 177, 177, 190, 237, 238, 259, 260, 449, 587]}, "(0, 0, ζ)": {"ζ = 0": [0, 0, 0, 38, 38, 70, 70, 91, 99, 107, 107, 125, 127, 127, 165, 165, 165, 167, 167, 168, 183, 204, 285, 285, 418, 502, 502], "ζ = 1/2": [17, 17, 36, 40, 40, 68, 68, 86, 99, 104, 104, 121, 130, 130, 160, 161, 161, 170, 170, 175, 184, 203, 285, 285, 418, 502, 502], "ζ = 1": [23, 23, 44, 44, 65, 65, 66, 67, 98, 102, 102, 117, 133, 133, 159, 159, 159, 171, 171, 180, 185, 202, 285, 285, 418, 502, 502]}}, "density_of_states": {"bin_width_cm-1": 40, "percent_of_modes": [1, 20, 16, 20, 17, 6, 5, 3, 1, 2, 2, 1, 2, 2, 1]}, "mean_frequency_cm-1": 175, "mean_frequency_by_element_cm-1": {"Sr": 132, "Cu": 87, "Zn": 174, "O": 342, "Se": 140}, "debye_temperature_of_the_mean_frequency_K": 336, "widest_gap_cm-1": 0, "zero_point_energy_meV_per_atom": 32.6, "vibrational_free_energy_meV_per_atom": {"50 K": 32, "100 K": 27, "200 K": 6, "298 K": -26, "600 K": -165, "1000 K": -408}, "vibrational_entropy_J_per_K_mol_atoms": {"50 K": 4.7, "100 K": 13.3, "200 K": 26.4, "298 K": 35.3, "600 K": 52.0, "1000 K": 64.5}, "isochoric_heat_capacity_J_per_K_mol_atoms": {"50 K": 8.5, "100 K": 16.0, "200 K": 21.3, "298 K": 23.1, "600 K": 24.4, "1000 K": 24.8}, "isochoric_specific_heat_at_298_K_J_per_g_K": 0.372, "mean_on_site_force_constant_N_per_m": {"Sr": 101, "Cu": 34, "Zn": 146, "O": 126, "Se": 102}, "rms_displacement_along_one_axis_at_298_K_Å": {"Sr": 0.089, "Cu": 0.156, "Zn": 0.098, "O": 0.097, "Se": 0.1}, "rms_displacement_along_one_axis_at_0_K_Å": {"Sr": 0.041, "Cu": 0.06, "Zn": 0.045, "O": 0.061, "Se": 0.043}, "rms_displacement_by_axis_at_298_K_Å": {"Sr": {"c": 0.09, "perpendicular to c": 0.088}, "Cu": {"c": 0.129, "perpendicular to c": 0.167}, "Zn": {"c": 0.137, "perpendicular to c": 0.071}, "O": {"c": 0.112, "perpendicular to c": 0.088}, "Se": {"c": 0.106, "perpendicular to c": 0.097}}}, "ground_state": {"method": "r²SCAN", "program": "dft", "energy_above_hull_meV_per_atom": 20, "magnetic_order": "none"}, "notes_on_the_results": {"notes": ["The zone's boundary is listed only where a wave doubles the cell. The softest mode there has 39% of its kinetic energy on Cu, 26% on Se and 23% on Sr, and moves the atoms mostly perpendicular to c. Cu moves furthest.", "The spectrum has no gap wider than 6 cm⁻¹."]}, "run_times": {"this_property": ["r²SCAN single point (9 atoms, 256 k-points): 18 s on 4 vCPUs (Intel Xeon).", "r²SCAN single point, 58 runs: from 14 s (9 atoms, 256 k-points) to 2.1 min (36 atoms, 64 k-points) on 16 vCPUs (Intel Xeon), summing to 54 min.", "r²SCAN DFPT permittivity and Born charges with their ground state (9 atoms, 144 k-points, 576-point k-mesh for the density and further k-points of its own for the field's response): 33 s on 16 vCPUs (AMD EPYC).", "phonopy, phonon spectrum and thermal properties from given force constants (9 atoms): 2 s on 4 vCPUs (AMD EPYC).", "phonopy, phonon density of states from given force constants (9 atoms): 2 s on 4 vCPUs (AMD EPYC).", "phonopy, phonon dispersion from given force constants (9 atoms): 2 s on 4 vCPUs (AMD EPYC).", "Together these used 15 vCPU-hours."]}}